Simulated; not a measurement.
{"formula": "Ca2Zn3Si", "space_group": "Fmmm", "property": "surface energy and work function", "of": {"face": "(0 0 1)", "termination": "half a plane of Ca, with 2 Zn at 1.27 Å beneath it as cut"}, "method": {"name": "r²SCAN on a slab", "program": "dft", "known_error": "In our r²SCAN tests, work functions were 0.2 eV too low on average and up to 0.7 (37 faces of 16 crystals), and five elements' mean surface energies within 21% of measurement; compounds' are untested."}, "notes": ["The surface stress is rough: in our test on one face of a metal, it went from 0.8 to 1.9 N/m with the mesh and the thickness.", "The cut leaves half of one plane on each side, and a face that ends in a whole plane can have very different values.", "The cut breaks 30.5 Ca–Zn (3.14 to 3.15 Å), 6.1 Ca–Si (3.15 Å), 6.1 Zn–Zn (2.54 Å) and 3.0 Ca–Ca (3.63 Å) bonds per nm², for the two new faces together.", "The slab is bare and stoichiometric. A learned potential (PET-OMat) chose its cut and starting positions, from which r²SCAN relaxed it, with its middle held. A reconstruction may have been missed, and no other thickness was tried."], "caution": "Some of these results are doubtful; see the notes after them.", "values": {"surface_energy_J_per_m2": 1.1, "work_function_eV": 3.03, "tensile_surface_stress_averaged_over_directions_N_per_m": 1.7, "outer_atoms_move_out_from_slab_middle_A": {"Ca": -0.47}}, "structure": {"cell": {"a": 7.467, "b": 8.794, "c": 15.146}, "sites": [["Ca", "8f", 0.25, 0.25, 0.25], ["Ca", "8g", 0.2429, 0, 0], ["Zn", "8i", 0, 0, 0.1691], ["Zn", "16m", 0, 0.2451, 0.4163], ["Si", "8i", 0, 0, 0.3354]], "relaxed_in": "r²SCAN", "starting_structure": "a calculated one from the Alexandria database", "slab": {"atoms": 48, "thickness_A": 15.1, "surface_cell": {"a": 7.47, "b": 8.79, "gamma": 90.0}}}, "ground_state": {"method": "r²SCAN", "program": "dft", "energy_above_hull_meV_per_atom": 40, "magnetic_order": "none"}, "notes_on_the_results": {"notes": ["Relaxing forms new Zn–Si bonds of 2.52 Å.", "It moves Zn atoms by up to 1.7 Å, so the values are of a face that has rearranged, and may no longer end as it was cut.", "Relaxed in a learned potential, the crystal itself gains a little by distorting, which may have lowered this surface energy by up to 0.05 J/m².", "Another cut of this face gives 1.19 J/m², as the mean of its two sides.", "Another cut of this face gives 1.25 J/m²."]}, "run_times": {"this_property": ["The learned potential PET-OMat, first guess at the structure, which DFT may not use (12 atoms): 9 s on 4 vCPUs (Intel Xeon).", "The learned potential PET-OMat, screening and relaxations of candidate slabs, 4 runs (at most 112 atoms): from 80 s (1 face) to 8.4 min (13 faces) on 16 vCPUs, summing to 15 min.", "r²SCAN relaxation in a fixed cell, 6 runs (cell with vacuum): from 21 s (48 atoms, 25 k-points, 5 steps) to 87 s (48 atoms, 25 k-points, 4 steps) on 16 vCPUs, summing to 5.6 min.", "r²SCAN single point, 9 runs: from 26 s (12 atoms, 840 k-points) to 2.6 min (24 atoms, 504 k-points) on 16 vCPUs, summing to 9.7 min.", "r²SCAN single point (12 atoms, 910 k-points): 2.8 min on 4 vCPUs (Intel Xeon 6975P-C).", "Together these used 8.2 vCPU-hours.", "These runs were for 6 cuts of its faces together."]}}